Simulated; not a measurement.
{"molecule": "Sb(OEt)2", "what": "The cross section and rate for the ionisation of diethoxoantimony by electrons, with its polarisability, in the gas", "formula": "C4H10O2Sb", "ligands": {"OEt": "ethoxo"}, "about": "Each species is calculated as one molecule in vacuum, in its lowest form found. Molecules are chosen to fill series, and some have never been made.", "series": ["The ions of M(OEt)2, in the gas", "The ions of SbX2, in the gas", "The ions of Sb(OEt)ₙ, in the gas"], "method": {"structure": "The lowest form found of the neutral, a doublet, from starts that the learned potential OrbMol-v2 proposed. It was relaxed in ωB97X-D3(BJ), in PySCF.", "cross_section": "The binary-encounter-Bethe (BEB) model of Kim and Rudd (Phys. Rev. A 50, 3954), a formula with no fitted constant, on the binding and kinetic energies of Hartree–Fock orbitals from PySCF 2.15.1. Those are in def2-TZVP. The level with the largest share (93%) of the orbital that ωB97X-D3(BJ)'s ion lacks is moved to ωB97M-V's vertical ionisation energy, as is any that lies above that, and the others keep Hartree–Fock's energies, which are often too deep. The rates depend strongly on those levels, so they're rougher than the peak. It's the total over all the ions that a collision gives, but leaves out excitation followed by autoionisation. Orbitals of like energies are listed together. Atoms beyond Ne have that basis uncontracted, and SBKJC core potentials, after Huo and Kim (Chem. Phys. Lett. 319, 576). Ionisation from those cores is left out.", "on_G₀W₀'s_levels": "The same sum, on ωB97X-D3(BJ)'s orbitals in that basis, with their binding energies from PySCF's G₀W₀ (density-fitted, by analytic continuation), and with no level moved. Each estimates a band of the photoelectron spectrum, without spin–orbit coupling, though beyond about 20 eV a real band often breaks up into satellites. Levels that DFT puts deeper than 40 eV only keep DFT's energies, and are marked so. A level's make-up is Löwdin's, in the free atoms' orbitals. Each spin has levels of its own, which only roughly stand for the ion's multiplets.", "dipole_and_polarisability": "ωB97M-V without its VV10 term, in PySCF, with all electrons in x2c-TZVPPall and diffuse functions. The polarisability is the electronic part alone, from the dipole in small static fields."}, "checks_against_measurements": ["On 13 measured peak cross sections of main-group molecules (etchants, CO2 and halides of Si, Ga, Ge and Sn), BEB on Hartree–Fock's levels is off by a mean of 1.54 Å² (20.6%), and it misses the limits that were set beforehand (20% in values, 50% in their differences, and 85% of those with the right sign). Its mean signed error is -9.8%, and its largest is 3.71 Å². Its differences between related molecules are 38% off, and 10 of the 11 that are clearly not zero have the right sign. On those 13, BEB on G₀W₀'s levels is off by 22.7%, and misses the limits too. On 7 more (alcohols, oxides of nitrogen and C2H2), which are too few to judge, the two are off by 12.5% and 20.6%, or 16.1% and 19.5% with a rough value for SiMe4.", "The rates, and the cross sections away from the peak, aren't checked.", "On 240 measured photoelectron bands up to 20 eV, of 50 small closed-shell molecules with no metal (matched in order), G₀W₀ is off by a mean of 0.24 eV (1.6%) and at most 1.0 eV, which passes the limit of 3% that was set beforehand. On 58 measured first bands of closed shells, many with heavy atoms, G₀W₀ is off by a mean of 0.15 eV (1.3%) and at most 0.5 eV, which passes the limit of 3% that was set beforehand. Radicals' aren't checked.", "On 16 measured polarisabilities (of hydrides, halides, three metallocenes and OsO4), ωB97M-V is off by a mean of 0.31 Å³ (3.6%), which passes the limit of 6% that was set beforehand, as do its trends. It had no case like this one, so this counts as unchecked."], "vertical_ionisation_energy_eV": {"ωB97M-V": 7.42, "PBE0-D3(BJ)": 7.38, "r²SCAN-D4": 7.33, "B2GP-PLYP-D3(BJ)": 7.29, "CCSD(T)": 7.32}, "Hartree–Fock_orbitals_[binding_eV,kinetic_eV,electrons]": [[8.2, 19.5, 1, "moved to the ionisation energy"], [10.7, 37.3, 1], [11.3, 42.4, 1], [11.8, 51.9, 2], [12.1, 46.4, 3], [12.5, 42.9, 1], [13.2, 35.1, 1], [13.6, 34.9, 1], [14.2, 33.6, 6], [15.0, 35.5, 2], [15.7, 41.2, 2], [16.3, 35.2, 1], [16.6, 35.1, 1], [17.0, 31.5, 2], [17.0, 39.2, 2], [17.5, 30.0, 2], [19.3, 32.7, 1], [19.9, 30.6, 1], [22.6, 38.1, 3], [23.0, 35.4, 1], [27.3, 39.0, 4], [35.9, 68.0, 4], [306.0, 436.0, 8], [558.9, 794.5, 4]], "BEB_cross_section_Å²": {"8 eV": 0.104, "10 eV": 0.471, "12 eV": 0.887, "15 eV": 2.33, "20 eV": 5.9, "30 eV": 11.5, "50 eV": 16.3, "70 eV": 17.5, "100 eV": 17.1, "200 eV": 13.8, "500 eV": 8.14, "1000 eV": 4.95}, "its_peak": {"eV": 77, "Å²": 17.5}, "BEB_rate_coefficient_for_Maxwellian_electrons_m³_per_s": {"kT = 2 eV": {"value": 6.2e-16, "with_the_methods'_highest_and_lowest_ionisation_energies": [6.2e-16, 6.6e-16]}, "kT = 3 eV": {"value": 3.9e-15, "with_the_methods'_highest_and_lowest_ionisation_energies": [3.9e-15, 4e-15]}, "kT = 5 eV": {"value": 2.3e-14, "with_the_methods'_highest_and_lowest_ionisation_energies": [2.3e-14, 2.3e-14]}, "kT = 10 eV": {"value": 1.2e-13, "with_the_methods'_highest_and_lowest_ionisation_energies": [1.2e-13, 1.2e-13]}}, "on_G₀W₀'s_levels": {"G₀W₀_levels_[binding_eV,kinetic_eV,electrons,make-up]": [[7.6, 22.5, 1, "81% Sb 5p"], [9.8, 51.2, 1, "63% O 2p"], [10.3, 55.1, 2, "69% O 2p"], [10.4, 56.8, 1, "72% O 2p"], [10.9, 42.4, 1, "44% O 2p"], [11.0, 45.0, 2, "48% O 2p"], [11.2, 43.7, 1, "44% O 2p, 21% C 2p"], [12.4, 38.2, 1, "26% O 2p, 26% C 2p"], [12.7, 38.6, 1, "30% C 2p, 26% O 2p"], [13.3, 33.5, 6, "47% C 2p, 34% H 1s"], [13.9, 35.0, 2, "52% C 2p, 22% H 1s"], [14.3, 39.2, 2, "55% C 2p, 28% O 2p"], [15.0, 33.8, 2, "50% C 2p, 20% O 2p"], [15.7, 39.3, 2, "39% C 2p, 36% O 2p"], [15.8, 29.2, 2, "53% C 2p, 23% H 1s"], [16.1, 29.7, 2, "55% C 2p, 22% H 1s"], [17.6, 32.1, 1, "27% O 2p, 26% C 2p"], [17.9, 31.4, 1, "28% Sb 5s, 23% C 2p"], [20.3, 39.0, 3, "31% C 2s, 29% H 1s"], [20.6, 35.0, 1, "27% C 2s, 24% H 1s"], [23.9, 40.3, 4, "51% C 2s, 26% H 1s"], [30.1, 68.4, 3, "65% O 2s"], [30.5, 65.6, 1, "63% O 2s"], [280.0, 435.5, 8, "99% C 1s", "DFT's"], [522.6, 793.9, 4, "100% O 1s", "DFT's"]], "BEB_cross_section_Å²": {"8 eV": 0.0632, "10 eV": 0.393, "12 eV": 1.17, "15 eV": 3.13, "20 eV": 7.46, "30 eV": 13.8, "50 eV": 18.9, "70 eV": 20.0, "100 eV": 19.4, "200 eV": 15.4, "500 eV": 9.06, "1000 eV": 5.49}, "its_peak": {"eV": 74, "Å²": 20.0}, "BEB_rate_coefficient_for_Maxwellian_electrons_m³_per_s": {"kT = 2 eV": 7e-16, "kT = 3 eV": 4.7e-15, "kT = 5 eV": 2.8e-14, "kT = 10 eV": 1.4e-13}, "agreement": "Its first level, at 7.59 eV, is 2% above ωB97M-V's vertical ionisation energy. Its peak is 14% above that on Hartree–Fock's levels, and its rate at kT = 3 eV is 22% above theirs."}, "in_ωB97M-V": {"dipole_moment_D": 0.1, "mean_polarisability_Å³": 15.0}, "atoms_in_ωB97X-D3(BJ)_Å": "Sb 0.000 0.000 0.000; C 0.846 1.872 -3.017; C -0.316 0.916 -2.795; O 0.049 -0.169 -1.946; H 1.711 1.338 -3.438; H 1.157 2.337 -2.066; H 0.559 2.679 -3.712; H -0.639 0.475 -3.753; H -1.183 1.460 -2.378; C -3.475 -1.111 0.400; C -2.915 -0.015 -0.494; O -1.831 0.668 0.129; H -2.711 -1.882 0.596; H -3.799 -0.694 1.366; H -4.338 -1.602 -0.078; H -2.600 -0.438 -1.466; H -3.691 0.741 -0.705", "run_times": ["ωB97X-D3(BJ) relaxations of a neutral species, with its vibrations, and its single points in four functionals and with spin–orbit coupling, and its ions at that structure, its Hartree–Fock orbitals and its dipole in small fields, in PySCF (17 atoms): 1,015 s on 8 vCPUs (AMD EPYC).", "ωB97X-D3(BJ) single points of a neutral and its cation, with the neutral's Hartree–Fock orbitals and G0W0 levels, in PySCF (17 atoms): 164 s on 8 vCPUs (Intel Xeon)."]}